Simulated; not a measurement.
{"formula": "Fe4O3F5", "space_group": "Cmcm", "property": "dielectric response", "method": {"name": "r²SCAN+U (U = 2.5 eV on Fe) finite displacements for the vibrations and the Born charges, by forces and Berry phases, and HSE06 perturbation theory for the electronic permittivity, at 0 K, in its magnetic order", "program": "dft", "known_error": "In our tests of this method on magnetic insulators in which HSE06 gave a value, most of them with a U, the electronic permittivity was typically 5% from the measured one (12 crystals, whose mean errors reached 10%), and the static one typically 7% (15, many measured at room temperature, whose mean errors reached 21%)."}, "notes": ["Perturbation theory here doesn't take r²SCAN with spin, so the electronic permittivity is HSE06's, on the same structure.", "The indices and the reflectance, at normal incidence, hold well below the gap and above the vibrations, and the polarisability is by Clausius and Mossotti's relation. A single permittivity is a mean over directions, and the single index and the reflectance follow from the mean electronic permittivity. The principal indices are listed lowest first, and the birefringence is their spread.", "Tensors have x along a and y in the plane of a and b, and a Born tensor is that of the atom at its site's listed position, with a row for each direction of the field. An element's sites are numbered in the structure's order.", "The listed frequencies are harmonic, at Γ and transverse, with each degenerate set given once. Stability away from Γ wasn't calculated.", "The remaining notes are on the crystal's structure and ground state.", "In our tests on five chlorides and bromides, the gap in r²SCAN with a U was up to 1.5 eV too narrow. We have tested no fluoride, whose gap may be several eV too narrow.", "r²SCAN+U can choose the wrong magnetic order, or give one to a crystal that really has none."], "caution": "Some of these results are doubtful; see the notes after them.", "structure": {"cell": {"a": 6.929, "b": 6.402, "c": 12.182}, "sites": [["Fe", "4a", 0, 0, 0], ["Fe", "4c", 0, 0.0298, 0.25], ["Fe", "8f", 0, 0.4894, 0.1183], ["O", "4c", 0, 0.3257, 0.25], ["O", "8f", 0, 0.296, 0.5026], ["F", "4c", 0, 0.7162, 0.25], ["F", "16h", 0.2037, 0.005, 0.1201]], "relaxed_in": "r²SCAN+U (U = 2.5 eV on Fe)", "starting_structure": "a calculated one from the Materials Project"}, "values": {"static_permittivity": 13.8, "electronic_permittivity": 4.2, "ionic_permittivity": 9.59, "refractive_index": 2.05, "principal_refractive_indices": [1.729, 2.14, 2.242], "birefringence": 0.513, "reflectance_below_the_gap": 0.118, "electronic_polarisability_Å3_per_formula_unit": 16.6, "static_permittivity_tensor": [[11.3, 0, 0], [0, 12.9, 0], [0, 0, 17.1]], "electronic_permittivity_tensor": [[2.99, 0, 0], [0, 4.58, 0], [0, 0, 5.02]], "born_charges_e": [{"site": "Fe1", "mean": 4.3, "tensor": [[3.17, 0, 0], [0, 5.79, 0.1], [0, 0.31, 3.93]]}, {"site": "Fe2", "mean": 2.12, "tensor": [[1.9, 0, 0], [0, 2.9, 0], [0, 0, 1.55]]}, {"site": "Fe3", "mean": 3.77, "tensor": [[3.22, 0, 0], [0, 3.13, -0.26], [0, -0.69, 4.96]]}, {"site": "O1", "mean": -2.33, "tensor": [[-1.04, 0, 0], [0, -2.22, 0], [0, 0, -3.71]]}, {"site": "O2", "mean": -2.4, "tensor": [[-1.02, 0, 0], [0, -3.76, -0.14], [0, -0.02, -2.43]]}, {"site": "F1", "mean": -1.4, "tensor": [[-0.67, 0, 0], [0, -1.93, 0], [0, 0, -1.59]]}, {"site": "F2", "mean": -1.36, "tensor": [[-1.94, 0.07, -0.15], [0.15, -0.82, -0.05], [0.18, -0.04, -1.31]]}], "infrared_active_frequencies_cm-1": [75, 136, 143, 145, 168, 193, 198, 207, 214, 220, 248, 257, 267, 277, 282, 324, 332, 337, 359, 365, 392, 397, 410, 435, 454, 558, 558, 598, 607, 661], "permittivity_that_each_adds": [0.34, 0.01, 0.12, 0.08, 0.08, 0.06, 0.4, 1.34, 0.71, 0.93, 0.06, 1.46, 0.09, 0.07, 0.09, 1.21, 0.01, 0.01, 0.03, 0.01, 0.0, 0.02, 0.32, 0.18, 0.96, 0.01, 0.83, 0.01, 0.06, 0.09], "other_optical_frequencies_cm-1": [87, 88, 100, 106, 134, 161, 178, 187, 191, 196, 197, 213, 225, 241, 244, 248, 265, 267, 267, 293, 312, 322, 322, 332, 338, 354, 359, 369, 381, 385, 387, 398, 429, 436, 437, 631, 656, 706, 711], "highest_polar_longitudinal_frequency_cm-1": 766}, "ground_state": {"method": "r²SCAN+U", "program": "dft", "energy_above_hull_meV_per_atom": 38, "magnetic_order": "ferrimagnetic"}, "notes_on_the_results": {"notes": ["Of the 9.59 that the ions add to the mean permittivity, 1.46 comes from the vibration at 257 cm⁻¹ (kinetic energy 54% O, 26% F and 20% Fe), 1.34 from that at 207 cm⁻¹ (62% F and 37% Fe) and 1.21 from that at 324 cm⁻¹ (69% F and 29% Fe). The lowest vibration that adds 0.1 or more is at 75 cm⁻¹ (66% Fe, 21% F and 13% O), and adds 0.34. The polar vibrations' mean frequency, weighted by what each adds and taken over inverse squares, is 219 cm⁻¹.", "The lowest optical vibration's kinetic energy is 66% Fe, 21% F and 13% O, and the highest one's 92% O.", "Where the gap without exact exchange is narrow or closed, as it is here, HSE06's electronic permittivity can be far off.", "The structure's symmetry forbids piezoelectricity.", "For comparison, the crystal was relaxed again and calculated wholly in PBEsol, with a U of 3.5 eV on Fe. Its volume there is 0.2% smaller. Its gap on the k-mesh is then 1.08 eV. That gives a mean electronic permittivity of 5.43 and a static one of 16.8, with the lowest vibration at 71 cm⁻¹. That relaxation, and any run in PBEsol with phonons or Berry phases, count in this record's times, but not in its values."]}, "run_times": {"this_property": ["r²SCAN+U finite-difference Γ-point phonons with their ground state (24 atoms, 100 k-points, spin-polarised): 9.3 min on 16 vCPUs (AMD EPYC).", "r²SCAN+U single point with Berry-phase polarisation, 26 runs (24 atoms, 192 k-points, spin-polarised): 29 s to 3.5 min each on 16 vCPUs (Intel Xeon), summing to 45 min.", "HSE06 single point (24 atoms, 32 k-points, spin-polarised): 5.3 min on 16 vCPUs (Intel Xeon).", "HSE06 DFPT permittivity and Born charges with their ground state (24 atoms, 32 k-points, further k-points of its own for the field's response, spin-polarised): 12 min on 32 vCPUs (Intel Xeon).", "PBEsol+U single point, 5 runs (24 atoms, spin-polarised): from 10 s (18 k-points, light settings) to 81 s (144 k-points) on 4 vCPUs, summing to 2.4 min.", "PBEsol+U search for the lowest filling of the orbitals, 2 runs (24 atoms, 16 k-points, spin-polarised, light settings): 22 to 98 s each on 4 vCPUs (Intel Xeon).", "PBEsol+U relaxation (24 atoms, 32 k-points, spin-polarised, 6 steps): 72 s on 4 vCPUs (Intel Xeon Platinum 8488C).", "PBEsol+U single point with band energies, 2 runs (24 atoms, 144 k-points, spin-polarised): 51 s (bands at 14 k-points) and 1.9 min (bands at 68 k-points) on 4 vCPUs (Intel Xeon).", "PBEsol+U DFPT Γ-point phonons, permittivity and Born charges with their ground state (24 atoms, 100 k-points, further k-points of its own for the field's response, spin-polarised): 7.9 min on 16 vCPUs (Intel Xeon).", "Together these used 25 vCPU-hours."]}}